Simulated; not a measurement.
{"formula": "CrRhAl5", "space_group": "P4/mmm", "property": "relaxed structure and formation energy", "method": {"name": "r²SCAN", "program": "dft", "known_error": "On magnetic metals in our tests, it missed measured formation enthalpies by 0.08 eV per atom and volumes by 2% on average. Its competing phases and elements may have used any of our builds. Put on one zero, their energies agreed within 0.13 meV per atom in nine of ten, but about one magnetic run in fifty ended in another state."}, "notes": ["A learned potential took the relaxation's first steps, and DFT finished it. No distortion of lower symmetry was looked for, except any that an order of spins or orbitals brings, so the crystal may be unstable against one.", "The hull is built from a list of measured and predicted phases of these elements, in the same method. Most of those were relaxed by a learned potential and then loosely by DFT, which in a few left the potential's cell as it was.", "In our tests the cohesive energies of 22 transition metals missed by 0.4 eV per atom on average, and a compound carries its elements' errors in proportion.", "The states at the Fermi level are averaged over about 0.1 eV.", "A label such as Al1 counts that element's sites, in the structure's order.", "The formation energy is relative to antiferromagnetic bcc Cr, fcc Rh and fcc Al.", "Our list of phases has no other structure of this formula, so none was compared.", "r²SCAN puts the magnetic metals Cr, Fe and Co too low in energy beside many of their compounds, so one that has been made can seem unstable, most of all where that element is among its competing phases. In our tests, the formation energies of CoSb, Co₂P, Zr₂Co, HfCo₂, FeGe, FeSi and Cr₃Si lay about 0.1 to 0.2 eV per atom above measured ones, but those of Pt's alloys with Cr or Fe (CrPt₃, FePt, FePt₃ and Fe₃Pt) lay about as far below.", "r²SCAN can give a metal moments that are too large, or that the real one lacks, and can choose the wrong order."], "values": {"formation_energy_eV_per_atom": -0.435, "energy_above_hull_meV_per_atom": 66, "cohesive_energy_eV_per_atom": 4.28, "band_gap_eV": 0.0, "states_at_fermi_level_per_eV_per_atom": 0.34, "unenhanced_sommerfeld_coefficient_mJ_per_K2_per_mol_of_atoms": 0.8, "density_g_per_cm3": 4.38, "volume_Å3_per_atom": 15.71, "magnetic_order": "ferromagnetic", "kind_of_order_is_decided_in_this_method": true, "net_moment_μB_per_formula_unit": 3.17, "dimensions_of_bonding": 3, "is_polar": false, "nearest_neighbours_Å": {"Rh–Al": 2.49, "Al–Al": 2.76, "Cr–Al": 2.76}, "neighbours": {"Cr": "12 Al (8 at 2.76 and 4 at 2.93 Å)", "Rh": "8 Al at 2.49 Å [cube]", "Al1": "8 Al at 2.76 Å and 4 Cr at 2.93 Å [cuboctahedron]", "Al2": "2 Rh at 2.49 Å (113° apart), 2 Cr at 2.76 Å and 7 Al (3 at 2.76 and 4 at 2.93 Å)"}, "shortest_distances_of_other_pairs_Å": {"Cr–Rh": 3.19}, "lowest_mixture_of_other_formulas": [{"formula": "Rh2Al5", "space_group": "P6_3/mmc", "share_of_atoms": 0.5, "formation_energy_eV_per_atom": -0.797, "structure_is_from": "the Materials Project"}, {"formula": "CrAl3", "space_group": "I4/mmm", "share_of_atoms": 0.429, "formation_energy_eV_per_atom": -0.201, "structure_is_from": "the Materials Project"}, {"formula": "CrAl", "space_group": "Pm-3m", "share_of_atoms": 0.071, "formation_energy_eV_per_atom": -0.232, "structure_is_by_analogy": true}], "energy_above_that_mixture_meV_per_atom": 66}, "structure": {"cell": {"a": 4.148, "c": 6.389}, "sites": [["Cr", "1a", 0, 0, 0], ["Rh", "1b", 0, 0, 0.5], ["Al", "1c", 0.5, 0.5, 0], ["Al", "4i", 0, 0.5, 0.2841]], "relaxed_in": "r²SCAN", "before_relaxation": {"source": "a calculated one from the Alexandria database", "space_group": "P4/mmm", "cell": {"a": 4.16, "c": 6.375}, "sites": [["Cr", "1a", 0, 0, 0], ["Rh", "1b", 0, 0, 0.5], ["Al", "1c", 0.5, 0.5, 0], ["Al", "4i", 0, 0.5, 0.2811]]}}, "run_times": {"relaxation_and_ground_state": ["The learned potential PET-OMat, first guess at the structure, which DFT may not use (7 atoms): 12 s on 4 vCPUs (AMD EPYC).", "r²SCAN single point, 11 runs (spin-polarised): from 10 s (7 atoms, 96 k-points) to 26 s (14 atoms, 150 k-points, light settings) on 4 vCPUs (Intel Xeon), summing to 3.0 min.", "r²SCAN single point, 3 runs (spin-polarised): from 6 s (28 atoms, 72 k-points, light settings) to 13 s (28 atoms, 196 k-points) on 16 vCPUs (AMD EPYC), summing to 27 s.", "r²SCAN relaxation, 5 runs (spin-polarised): from 7 s (7 atoms, 384 k-points, 6 steps) to 18 s (7 atoms, 810 k-points, 4 steps) on 16 vCPUs, summing to 50 s.", "r²SCAN single point with band energies (7 atoms, 784 k-points, bands at 193 k-points, spin-polarised): 9 s on 16 vCPUs (Intel Xeon).", "Together these used 36 vCPU-minutes."]}}